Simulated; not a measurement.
{"fragment": "Ni(PF3)4", "formula": "NiP4F12", "face": "NiSi(111)", "about": "Part of a network of reactions for the thermal atomic layer deposition of NiSi on itself. The slab was cut from the crystal at rev-vdW-DF2's lattice (a = 5.156, b = 3.364, c = 5.600 Å), and is 8.2 Å thick, with its lowest 57% of atoms held and Ni and Si outermost. In rev-vdW-DF2 it had the lowest surface energy, by only 1 to 3%, of 39 endings of 9 low-index faces that aren't polar, each in its smallest cell, at chemical potentials midway between those of the film's equilibria with its two neighbouring solids. In rev-vdW-DF2's tests of this slab with Cl, CO and an adatom, a finer k-mesh than the energies' moved an energy of adsorption by up to 0.01 eV (0.8%), a wider cell (where the site was the same) by 0.009 eV (0.7%), and more held layers by 0.03 eV (2.3%), where the percentages are of those energies' mean size.", "method": "Plane-wave PAW DFT. rev-vdW-DF2 made the structures and vibrations, from starts that learned potentials proposed, and r²SCAN+rVV10, optB88-vdW and RPBE are single points on those structures. optB88-vdW is close kin to rev-vdW-DF2, so their agreement shows little, and RPBE has no dispersion, so it binds large fragments too weakly. A star marks what is adsorbed. Each fragment is alone in its cell on a clean face, where a film that grows is crowded and rough. Energies are electronic, with no zero-point energy unless they say so. The slab is Ni56Si64, with its lowest 68 atoms held, in a cell of 1.54 nm² by 30 Å, with a dipole correction. Its k-mesh is 2×2 shifted for structures and 3×3 shifted for energies, which are extrapolated from a Gaussian smearing of 0.2 eV. Each energy had a search for lower electronic states. rev-vdW-DF2's also tested for a magnet, and the other methods have spin only where it found one. Free molecules and solids were relaxed in rev-vdW-DF2 too, in cells and meshes of their own, and each method has one cutoff for them and the slab. Atoms count as bonded within 1.22 times the sum of their covalent radii plus 0.1 Å, and hollows of different stacking aren't told apart. Wavenumbers are with the slab held still, so by the reduced mass the stretch of a bond to one of its atoms is too low, by up to about half where that atom is much the lighter.", "search": "The learned potential PET-MAD relaxed 112 starts, which were made by bringing the free molecule down onto the face, so a form that lies behind a barrier isn't among them. It then tried 96 changes to the lowest. Another learned potential relaxed 144 more starts. DFT relaxed 4 of the proposed structures. Its metal stayed off the slab. ", "known_errors": ["Against 9 binding energies of H, O and small molecules on Ru, Rh and Ir, derived from measurements, the mean absolute error was 0.33 eV (29% of the mean size) in rev-vdW-DF2, 0.49 (43%) in r²SCAN+rVV10, 0.33 (29%) in optB88-vdW and 0.29 (25%) in RPBE. In rev-vdW-DF2, all of them were too strong. RPBE's error is mostly that of NH₃ and two alkanes, which it binds too weakly or not at all. In rev-vdW-DF2, 7 differences between them of over 0.2 eV (0.61 on average) were 25% off, and 100% had the right sign. So rev-vdW-DF2 missed our pass mark (0.2 eV and 25%, with differences under 50% off and 85% right in sign). Trends between faces are barely tested. No measured case had a halogen, a precursor or a large ligand, or was on Mo or a compound.", "In all 26 whole reactions that were checked against tabulated enthalpies (of metal halides, carbonyls and RuO₄), all four methods put the way from the gaseous precursor to the film too far uphill, by a mean 1.6 to 1.9 eV a molecule (47% to 57% of the mean size). Their spread doesn't show this error, and how it's shared among the steps is unknown.", "A random 75 early fragments were searched again, about three times as hard and from another seed. In rev-vdW-DF2 that found a state over 0.1 eV lower (3% of a mean formation energy) in 6 of them, by at most 0.8 eV. The larger ones among them had had about 50 to 65 starts on PET-MAD, where later ones have 112."], "adsorption_energy_eV": {"reaction": "Ni(PF3)4(g) → Ni(PF3)4*", "rev-vdW-DF2": -0.53, "r²SCAN+rVV10": -0.63, "optB88-vdW": -0.73, "RPBE": 0.25, "range": "0.98 eV, 183% of their mean size (0.20 eV without RPBE)", "signs": "differ, but only by RPBE's"}, "formation_energy_eV": {"reaction": "Ni(solid) + 12 HF(g) + 4 PH3(g) → Ni(PF3)4* + 12 H2(g)", "rev-vdW-DF2": -8.05, "r²SCAN+rVV10": -8.86, "optB88-vdW": -8.79, "RPBE": -5.26, "range": "3.60 eV, 47% of their mean size (0.81 eV without RPBE)", "signs": "agree"}, "desorption": {"about": "Whole, by detailed balance with an ideal gas, assuming that every collision sticks with no barrier, on 15 sites a nm². It may react sooner. The adsorbate's atoms vibrate harmonically on a rigid slab, with imaginary modes and those under 50 cm⁻¹ raised to that, which understates the entropy of what is loosely bound.", "°C": [200, 300, 400], "rev-vdW-DF2_zero_point_change_on_adsorbing_eV": 0.01, "free_energy_of_adsorption_at_10_Pa_eV": {"rev-vdW-DF2": [0.79, 1.05, 1.3], "r²SCAN+rVV10": [0.69, 0.95, 1.21], "optB88-vdW": [0.58, 0.85, 1.1]}, "log10_rate_constant_per_s": {"rev-vdW-DF2": [12.0, 12.8, 13.3], "r²SCAN+rVV10": [10.9, 11.9, 12.5], "optB88-vdW": [9.8, 11.0, 11.8], "range": [2.2, 1.8, 1.5]}, "unbound_at_this_structure_or_too_weakly_bound_for_a_rate_in": ["RPBE"]}, "in_rev-vdW-DF2": {"bonded": "no bond to the slab", "bonds_to_the_slab_Å": "none, and the nearest contact is 3.36 Å", "own_bonds_Å": {"Ni1–P3": 2.1, "F2–P3": 1.58, "P3–F4": 1.58, "P3–F5": 1.58, "Ni1–P7": 2.1, "F6–P7": 1.58, "P7–F8": 1.58, "P7–F9": 1.58, "Ni1–P11": 2.1, "F10–P11": 1.58, "P11–F12": 1.58, "P11–F13": 1.58, "Ni1–P15": 2.1, "F14–P15": 1.58, "P15–F16": 1.58, "P15–F17": 1.58}, "bader_charge_e": -0.11, "bader_charges_e": {"Ni1": -0.01, "F2": -0.79, "P3": 2.39, "F4": -0.79, "F5": -0.79, "F6": -0.81, "P7": 2.37, "F8": -0.8, "F9": -0.79, "F10": -0.81, "P11": 2.36, "F12": -0.79, "F13": -0.81, "F14": -0.79, "P15": 2.36, "F16": -0.81, "F17": -0.8}, "work_function_eV": {"clean": 4.92, "with_it": 4.88}, "largest_move_of_a_slab_atom_Å": 0.02, "wavenumbers_cm-1": "4i 6 14 21 24 26 26 39 41 42 52 53 58 59 64 153 153 154 187 201 203 203 204 205 311 315 315 335 335 342 353 354 357 362 362 480 481 485 497 790 792 804 810 813 814 827 830 841 841 845 894", "poses_and_their_eV_above_it_on_the_structures_mesh": [["no bond to the slab", 0.0], ["no bond to the slab", 0.03]], "structure_Å": "Ni1 0.00 0.00 4.45; F2 1.46 0.26 7.27; P3 0.12 -0.14 6.54; F4 -0.09 -1.55 7.23; F5 -0.88 0.70 7.43; F6 -2.87 0.23 3.05; P7 -1.90 -0.69 3.88; F8 -2.04 -2.01 3.03; F9 -2.91 -1.08 5.04; F10 2.64 -0.58 2.73; P11 1.53 -1.20 3.66; F12 2.49 -1.93 4.68; F13 1.17 -2.46 2.77; F14 0.18 3.08 5.11; P15 0.25 2.02 3.95; F16 -0.76 2.73 2.95; F17 1.60 2.52 3.29"}, "run_times": ["a search for a fragment's poses with the learned potential PET-MAD (137 atoms): 1,362 s on 16 vCPUs (AMD EPYC).", "relaxations with a learned potential, and not DFT (137 atoms): 22 s on one shared H100.", "rev-vdW-DF2 relaxation of a slab, 5 runs (120 to 137 atoms): 55 to 817 s each on 16 vCPUs (AMD EPYC, Intel Xeon).", "rev-vdW-DF2 single point on a slab, with a search for lower electronic states, 3 runs (120 to 137 atoms): 90 to 1,077 s each on 16 vCPUs (AMD EPYC, Intel Xeon).", "r²SCAN+rVV10 single point on a slab, with a search for lower electronic states, 2 runs (120 to 137 atoms): 456 to 486 s each on 16 vCPUs (AMD EPYC).", "optB88-vdW single point on a slab, with a search for lower electronic states, 2 runs (120 to 137 atoms): 120 to 144 s each on 16 vCPUs (AMD EPYC, Intel Xeon).", "RPBE single point on a slab, with a search for lower electronic states, 2 runs (120 to 137 atoms): 107 to 139 s each on 16 vCPUs (AMD EPYC).", "rev-vdW-DF2 force constants of an adsorbate by finite differences in the DFT code, 3 runs (137 atoms): 1,091 to 1,638 s each on 16 vCPUs (AMD EPYC)."]}